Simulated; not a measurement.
{"formula": "Li4Be3(PO4)3Br", "space_group": "P-43n", "property": "dielectric response", "method": {"name": "r²SCAN perturbation theory, at 0 K", "program": "dft", "known_error": "In our tests against measurements, in r²SCAN, electronic permittivities of main-group and closed-shell compounds were typically 4% too high (65 crystals), and static ones under 20 were 4% off (85, mostly measured at room temperature)."}, "notes": ["The indices and the reflectance, at normal incidence, hold well below the gap and above the vibrations, and the polarisability is by Clausius and Mossotti's relation.", "Tensors have x along a and y in the plane of a and b, and a Born tensor is that of the atom at its site's listed position, with a row for each direction of the field.", "The listed frequencies are harmonic, at Γ and transverse, with each degenerate set given once. Stability away from Γ wasn't calculated.", "The static permittivity is for a cell that keeps its shape, so it leaves out any part from a piezoelectric strain.", "The remaining notes are on the crystal's structure and ground state.", "The gap in r²SCAN is typically 20 to 30% too narrow, by our tests."], "structure": {"cell": {"a": 8.07}, "sites": [["Li", "8e", 0.1828, 0.1828, 0.1828], ["Be", "6c", 0.25, 0.5, 0], ["P", "6d", 0.25, 0, 0.5], ["O", "24i", 0.0814, 0.3639, 0.6444], ["Br", "2a", 0, 0, 0]], "relaxed_in": "r²SCAN", "starting_structure": "a calculated one from the Materials Project"}, "values": {"static_permittivity": 5.08, "electronic_permittivity": 2.47, "ionic_permittivity": 2.61, "refractive_index": 1.57, "principal_refractive_indices": [1.572, 1.572, 1.572], "birefringence": 0.0, "reflectance_below_the_gap": 0.049, "electronic_polarisability_Å3_per_formula_unit": 20.6, "static_permittivity_tensor": [[5.08, 0, 0], [0, 5.08, 0], [0, 0, 5.08]], "electronic_permittivity_tensor": [[2.47, 0, 0], [0, 2.47, 0], [0, 0, 2.47]], "born_charges_e": [{"site": "Li", "mean": 1.06, "tensor": [[1.06, -0.01, 0.05], [0.05, 1.06, -0.01], [-0.01, 0.05, 1.06]]}, {"site": "Be", "mean": 1.98, "tensor": [[2.22, 0, 0], [0, 1.85, 0.25], [0, -0.25, 1.85]]}, {"site": "P", "mean": 3.43, "tensor": [[3.56, 0, 0], [0, 3.37, -0.15], [0, 0.15, 3.37]]}, {"site": "O", "mean": -1.63, "tensor": [[-1.37, 0.18, 0.12], [0.22, -1.81, -0.64], [0.06, -0.66, -1.7]]}, {"site": "Br", "mean": -0.92}], "infrared_active_frequencies_cm-1": [93, 151, 174, 242, 311, 319, 393, 398, 475, 519, 551, 578, 741, 785, 806, 1034, 1051, 1071], "permittivity_that_each_adds": [0.1, 0.0, 0.15, 0.02, 0.37, 0.02, 0.39, 0.09, 0.0, 0.0, 0.58, 0.01, 0.38, 0.01, 0.05, 0.3, 0.09, 0.03], "other_optical_frequencies_cm-1": [76, 161, 178, 219, 233, 255, 257, 285, 305, 311, 343, 356, 367, 377, 385, 406, 407, 456, 456, 504, 544, 544, 548, 607, 617, 649, 745, 763, 769, 806, 1008, 1033, 1038, 1051, 1074, 1134, 1160], "highest_polar_longitudinal_frequency_cm-1": 1153}, "ground_state": {"method": "r²SCAN", "program": "dft", "energy_above_hull_meV_per_atom": 0, "magnetic_order": "none"}, "notes_on_the_results": {"notes": ["Of the 2.61 that the ions add to the mean permittivity, 0.58 comes from the vibration at 551 cm⁻¹ (kinetic energy 57% O, 25% Be and 15% P), 0.39 from that at 393 cm⁻¹ (64% Li and 28% O) and 0.38 from that at 741 cm⁻¹ (78% Be and 18% O). The lowest vibration that adds 0.1 or more is at 93 cm⁻¹ (78% Br and 12% O), and adds 0.10. The polar vibrations' mean frequency, weighted by what each adds and taken over inverse squares, is 309 cm⁻¹.", "The lowest optical vibration's kinetic energy is 95% Br, and the highest one's 60% O and 39% P."]}, "run_times": {"this_property": ["r²SCAN DFPT Γ-point phonons, permittivity and Born charges with their ground state (46 atoms, 3×3×3 k-mesh, further k-points of its own for the field's response): 62 s on 16 vCPUs (AMD EPYC)."]}}